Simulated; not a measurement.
{"formula": "Ti(SO4)2", "space_group": "C2/m", "property": "effective masses", "method": {"name": "r²SCAN+rVV10 without spin–orbit coupling or phonons, as the bare bands' conductivity masses, averaged over each edge's carriers at 300 K", "program": "The DFT code and BoltzTraP2 26.3.1"}, "notes": ["A carrier's mass is the harmonic mean over directions.", "The distance to the next band is the least at one k-point, among the states within 0.1 eV of the edge.", "A density-of-states mass gives the effective density of states at 300 K, and can lie under the conductivity mass where a band isn't parabolic.", "Coordinates of k are in the reciprocal axes of the conventional cell.", "The remaining notes are on the crystal's structure and ground state.", "The gap in r²SCAN+rVV10 is typically 20 to 30% too narrow, by our tests."], "caution": "Some of these results are doubtful; see the notes after them.", "values": {"electron_mass_mₑ": 12, "electron_masses_by_direction_mₑ": {"at 5° from c": 5.3, "at 5° from the normal to the bc plane": 25, "along b": 31}, "electron_density_of_states_mass_mₑ": 9.0, "effective_density_of_conduction_states_at_300_K_per_cm3": 6.8e+20, "conduction_bottom_at": "zone-boundary point k = (0, 0, 0.5)", "distance_to_the_next_conduction_band_eV": 0.19, "hole_mass_mₑ": 9.0, "hole_masses_by_direction_mₑ": {"normal to the bc plane": 6.9, "along b": 9.3, "along c": 12}, "hole_density_of_states_mass_mₑ": 8.2, "effective_density_of_valence_states_at_300_K_per_cm3": 5.9e+20, "valence_top_at": "Γ", "distance_to_the_next_valence_band_eV": 0.02}, "structure": {"cell": {"a": 9.361, "b": 6.48, "c": 4.623, "beta": 98.99}, "sites": [["Ti", "2a", 0, 0, 0], ["S", "4i", 0.1976, 0, 0.6615], ["O", "4i", 0.1537, 0, 0.3361], ["O", "4i", 0.35, 0, 0.7385], ["O", "8j", 0.1205, 0.1786, 0.7847]], "relaxed_in": "r²SCAN+rVV10", "starting_structure": "a calculated one from the Alexandria database"}, "ground_state": {"method": "r²SCAN+rVV10", "program": "dft", "energy_above_hull_meV_per_atom": 106, "magnetic_order": "none"}, "notes_on_the_results": {"notes": ["The remaining notes are on the crystal's structure and ground state.", "The crystal's relaxation moved far from the starting structure.", "The crystal lies 106 meV per atom above another structure of this formula, one from our own calculations in space group P-3."], "on_the_method": {"known_error": "We have no test on bands as narrow as its electrons' and holes', whose masses depend strongly on the functional, and whose real carriers often hop as small polarons."}}, "run_times": {"this_property": ["r²SCAN+rVV10 single point with band energies, 4 runs (11 atoms, 64 k-points): from 4 s (bands at 121 k-points) to 8 s (bands at 301 k-points) on 16 vCPUs, summing to 21 s.", "BoltzTraP2, band interpolation and Boltzmann transport (11 atoms, 6 bands, 382 irreducible k-points): 6 s on 4 vCPUs (AMD EPYC).", "Together these used 6.0 vCPU-minutes."]}}